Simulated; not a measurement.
{"formula": "Sr2ErMoO6", "space_group": "P2_1/c", "property": "magnetic ordering temperature, exchange couplings and magnons", "method": {"name": "r²SCAN+U (U = 2.7 eV on Mo) fit to collinear orders' energies, with a classical Monte Carlo", "program": "Our DFT code and UppASD 6.0.2", "known_error": "On oxides and fluorides with a U it was mostly too low, and came within a quarter of the measured ordering temperature for 7 of 9 in our first test but only 1 of 11 in a second, where it gave 0.1 to 2 times the measured one, and it was far too high for a ferromagnetic iodide."}, "notes": ["The couplings are from the energies of collinear orders, with the relaxed crystal held. 17 runs were made, in cells of up to 40 atoms. The k-meshes have 32 to 72 points.", "The Curie–Weiss temperature is much rougher than an ordering temperature, and can have the wrong sign where couplings compete.", "A coupling's neighbours are the number of such pairs that an atom of its first site has, on average.", "With the same couplings, quantum spins S would have mean-field and Curie–Weiss temperatures (S + 1)/S times as large as these classical ones.", "With a U the couplings and magnons may still be too strong. Classical spins order too low, which can hide that in the temperature.", "The remaining notes are on the crystal's structure and ground state.", "Er is calculated as trivalent, with its 4f electrons held in the core, so their moment and levels are left out. Its PAW file is pslibrary's, regenerated with an added f projector that was set by agreement with VASP.", "The gap in r²SCAN+U may be too narrow, but a U on Mo or W can also open a gap in a crystal that is really a metal.", "r²SCAN+U can choose the wrong magnetic order, or give one to a crystal that really has none.", "A U can give moments to a compound with one d electron that really has none, as it does the metal SrVO₃, and VO₂, whose ions really pair."], "structure": {"cell": {"a": 5.75, "b": 5.797, "c": 10.004, "beta": 124.53}, "sites": [["Sr", "4e", 0.2561, 0.0351, 0.7522], ["Er", "2a", 0, 0, 0], ["Mo", "2d", 0.5, 0, 0.5], ["O", "4e", 0.1916, 0.018, 0.2622], ["O", "4e", 0.2623, 0.6907, 0.0329], ["O", "4e", 0.3426, 0.2191, 0.0389]], "relaxed_in": "r²SCAN+U (U = 2.7 eV on Mo)", "starting_structure": "a calculated one from the Materials Project"}, "values": {"curie_temperature_without_4f_moments_K": 15, "mean_field_temperature_without_4f_moments_K": 23, "curie_weiss_temperature_without_4f_moments_K": 23, "model_keeps_the_order": true, "magnon_bandwidth_meV": 32, "spin_wave_stiffness_meV_Å2": 40, "exchange_stiffness_pJ_per_m": 0.12, "mean_spins_with_what_they_induce_μB": {"Mo": 1.0}, "chief_couplings": [{"pair": "Mo–Mo", "distance_Å": 5.78, "neighbours": 4, "J_meV": 1.12}, {"pair": "Mo–Mo", "distance_Å": 5.8, "neighbours": 2, "J_meV": 0.13}, {"pair": "Mo–Mo", "distance_Å": 5.82, "neighbours": 4, "J_meV": 0.87}, {"pair": "Mo–Mo", "distance_Å": 8.17, "neighbours": 2, "J_meV": -0.54}, {"pair": "Mo–Mo", "distance_Å": 8.24, "neighbours": 2, "J_meV": -0.55}]}, "ground_state": {"method": "r²SCAN+U", "program": "our DFT code", "energy_above_hull_meV_per_atom": 0, "magnetic_order_without_4f_moments": "ferromagnetic"}, "notes_on_the_results": {"notes": ["They are fitted to E = −Σ J e·e over pairs of unit vectors, so a positive J favours parallel spins. There are 6 couplings, out to 8.2 Å, which take in those of longer bonds. Of the couplings, 1 is too small to tell from none, and taken as none. The fit has no separate term for one bond within that reach. The fit misses the energies by 0.08 meV per spin, where those energies span 8.0 meV per spin. The 4f spins of Er are left out, since those electrons are held in the core. So these results are for the other spins alone. In the real crystal the 4f spins couple to those, which can change the order, its temperature and its magnons, most where the other spins' own couplings are weak.", "All of one atom's couplings add up to: Mo +6.03 meV.", "In the model this order is stable against every small turn, so no spiral, canting or other order lies lower.", "The magnons are from linear spin-wave theory without anisotropy. Their stiffness is the geometric mean of three principal values that run from 26 to 64 meV Å²."]}, "run_times": {"this_property": ["Our DFT code, r²SCAN+U single point, 17 runs (spin-polarised): from 13 s (20 atoms, 72 k-points) to 70 s (40 atoms, 36 k-points) on 16 vCPUs, summing to 11 min.", "UppASD, classical Heisenberg Monte Carlo temperature scan with the model's ground state and spin waves (2 spins and 14 couplings per cell, supercells of some thousands of spins): 27 s on 16 vCPUs (AMD EPYC).", "Together these used 3.0 vCPU-hours."]}}